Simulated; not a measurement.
{"formula": "MgZn3O4", "space_group": "Pmn2_1", "property": "point defect", "of": {"defect": "Al on Mg's site"}, "method": {"name": "HSE06 supercell at one k-point, with the atoms held where r²SCAN left them after a search in PBEsol, and corrected for its size", "program": "VASP 6.6.1, with our DFT code for the band gap and the permittivities, and pydefect 0.10.1 for the correction", "known_error": "Twenty donors' levels were 0.13 eV from measured ones on average, but the eight deeper than 0.1 eV were 0.3 off and the worst 1.2."}, "notes": ["Charges from +1 to −1 were calculated, in a supercell of 64 atoms whose images lie 10.0 Å apart. There, at one mean-value k-point, away from Γ, VASP relaxed eight defect structures with PBEsol, and then, with r²SCAN, the best at each charge that the defect held. A relaxation stops, often at its first step in the second functional, once it is predicted to gain under 4 meV more in the first or 8 meV in the second, and that gain is counted. One that runs out of steps may have up to 50 meV left. The size correction (after Kumagai and Oba) uses a static permittivity of 7.6 to 8.5 by axis.", "Only the nearest neighbours are listed, so longer bonds may be left out.", "The remaining notes are on the crystal's structure and ground state.", "The gap of an oxide of Zn, Cd, In or tetravalent Sn in r²SCAN is often half the real one."], "caution": "Some of these results are doubtful; see the notes after them.", "values": {"host_band_gap_eV": 3.2, "stable_charges": [1, 0], "transition_levels": [{"charges": "+1/0", "above_valence_band_eV": 3.15, "below_conduction_band_eV": 0.06, "kind": "shallow donor"}]}, "structure": {"cell": {"a": 6.486, "b": 5.617, "c": 5.187}, "sites": [["Mg", "2a", 0, 0.1659, 0], ["Zn", "2a", 0, 0.8307, 0.4997], ["Zn", "4b", 0.2499, 0.3342, 0.5], ["O", "2a", 0, 0.1657, 0.6195], ["O", "2a", 0, 0.8339, 0.1175], ["O", "4b", 0.2487, 0.3326, 0.1178]], "relaxed_in": "r²SCAN", "starting_structure": "a calculated one from the Alexandria database"}, "ground_state": {"method": "r²SCAN", "program": "our DFT code", "energy_above_hull_meV_per_atom": 24, "magnetic_order": "none"}, "notes_on_the_results": {"notes": ["VASP then ran HSE06 on two of the defect's structures and on the perfect cell, with the atoms held. Those are the states that were stable in r²SCAN or might become so, and the hybrid hasn't tested any other charge. The valence-band top is the perfect cell's highest level, moved by r²SCAN's step from its k-point to the true top, and the gap of 3.2 eV is HSE06's by our DFT code.", "As the Fermi level rises through the gap, the defect's charge goes from +1 to 0. (+1/0) is shallow: no deeper state of its electron was found, and a hydrogen-like model with a calculated band mass of 0.27 free-electron masses binds it by roughly 0.058 eV. No negative state was found to be stable in the gap.", "Counting from the valence-band top, the study from r²SCAN's energies, in the same gap, has (+1/0) shallow, about 0.058 eV from the conduction-band bottom by a hydrogen-like model.", "At a charge of +1, it has 4 O at 1.79 Å, where Mg had 4 O at 1.97 Å.", "In HSE06 some of the charge is in a band at a charge of 0, so that state is left out.", "At a charge of −1 the extra electrons spread widely from each of the search's usual starting structures that settled in PBEsol, whose conduction band lies too low. So four distorted starting structures were relaxed again at a k-point where that band lies 1.08 eV higher. None gave a settled structure with those electrons localised in the gap. A DX centre isn't ruled out.", "These further numbers aren't settled. A state at a charge of 0 isn't counted, since some of the charge is in a band. If it is counted, then by HSE06's own states, at +1 and 0, (+1/0) lies 0.33 eV inside the conduction band. The energy of so spread an electron depends on the cell. At its one k-point, the perfect crystal's lowest empty level lies 0.85 eV above the conduction-band bottom, and the electron gains up to 0.17 eV by exchange with itself.", "A shallow level's depth isn't the hybrid's own, since the model takes its mass and permittivity from the study in r²SCAN. HSE06 often makes so wide a gap too narrow, by a few tenths of an eV or, in the widest, by over 2 eV, so levels may lie further from one edge or both than is given, and one just inside the true gap may be missed."]}, "run_times": {"this_property": ["Our DFT code, r²SCAN single point (16 atoms, 48 k-points): 11 s on 4 vCPUs (AMD EPYC).", "Our DFT code, HSE06 single point with band energies (16 atoms, 54 k-points, bands at 1 k-point): 48 s on 16 vCPUs (AMD EPYC).", "Our DFT code, r²SCAN single point with band energies (16 atoms, 108 k-points, bands at 4 k-points): 14 s on 4 vCPUs (AMD EPYC).", "Our DFT code, r²SCAN DFPT Γ-point phonons, permittivity and Born charges with their ground state (16 atoms, 96 k-points, further k-points of its own for the field's response): 77 s on 16 vCPUs (AMD EPYC).", "pydefect, finite-size charge corrections, 8 runs: 2 to 3 s each on 4 vCPUs (AMD EPYC), summing to 17 s.", "Its runs, timed or not, include those on the perfect crystal, and the semilocal search for the defect's structures."]}}